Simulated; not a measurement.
{"formula": "MgZn3S4", "space_group": "P-43m", "property": "effective masses", "method": {"name": "r²SCAN without spin–orbit coupling or phonons, as the bare bands' conductivity masses, averaged over each edge's carriers at 300 K", "program": "The DFT code and BoltzTraP2 26.3.1", "known_error": "In our tests against HSE06 with spin–orbit coupling, r²SCAN's mean masses were 8% off for the electrons of 12 semiconductors and 13% off for the holes of nine, which were mostly too light."}, "notes": ["The distance to the next band is the least at one k-point, among the states within 0.1 eV of the edge.", "Spin–orbit coupling splits a degenerate valence top, and in our tests on nine cubic crystals made the holes' density-of-states mass 1.8 times lighter.", "The remaining notes are on the crystal's structure and ground state.", "The gap in r²SCAN is typically 20 to 30% too narrow, by our tests."], "structure": {"cell": {"a": 5.458}, "sites": [["Mg", "1a", 0, 0, 0], ["Zn", "3c", 0, 0.5, 0.5], ["S", "4e", 0.2562, 0.2562, 0.2562]], "relaxed_in": "r²SCAN", "starting_structure": "a calculated one from the Materials Project"}, "values": {"electron_mass_mₑ": 0.22, "electron_density_of_states_mass_mₑ": 0.22, "effective_density_of_conduction_states_at_300_K_per_cm3": 2.5e+18, "conduction_bottom_at": "Γ", "distance_to_the_next_conduction_band_eV": 0.84, "hole_mass_mₑ": 0.92, "hole_density_of_states_mass_mₑ": 2.7, "effective_density_of_valence_states_at_300_K_per_cm3": 1.1e+20, "valence_top_at": "Γ", "distance_to_the_next_valence_band_eV": 0.0}, "ground_state": {"method": "r²SCAN", "program": "dft", "energy_above_hull_meV_per_atom": 19, "magnetic_order": "none"}, "notes_on_the_results": {"notes": ["Three bands meet at the valence top."]}, "run_times": {"this_property": ["r²SCAN single point with band energies, 3 runs (8 atoms, 54 k-points): from 5 s (bands at 28 k-points) to 12 s (bands at 110 k-points) on 4 vCPUs (AMD EPYC), summing to 27 s.", "r²SCAN single point with band energies, 3 runs (8 atoms, 54 k-points): from 6 s (bands at 194 k-points) to 7 s (bands at 320 k-points) on 16 vCPUs (AMD EPYC), summing to 20 s.", "BoltzTraP2, band interpolation and Boltzmann transport (8 atoms, 4 bands, 404 irreducible k-points): 15 s on 4 vCPUs (AMD EPYC).", "Together these used 8.1 vCPU-minutes."]}}